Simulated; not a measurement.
{"formula": "CaCuScTeSe2", "space_group": "Cmcm", "property": "effective masses", "method": {"name": "r²SCAN without spin–orbit coupling or phonons, as the bare bands' conductivity masses, averaged over each edge's carriers at 300 K", "program": "The DFT code and BoltzTraP2 26.3.1", "known_error": "In our tests against HSE06 with spin–orbit coupling, r²SCAN's mean masses were 8% off for the electrons of 12 semiconductors and 13% off for the holes of nine, which were mostly too light."}, "notes": ["A carrier's mass is the harmonic mean over directions.", "The distance to the next band is the least at one k-point, among the states within 0.1 eV of the edge.", "Spin–orbit coupling on its heavy atoms can change the masses markedly.", "Values are capped at 50 mₑ. A heavier mass is only rough, and the interpolation's noise can make it far too light.", "Coordinates of k are in the reciprocal axes of the conventional cell.", "The remaining notes are on the crystal's structure and ground state.", "r²SCAN puts Cu's and Ag's filled d levels too high, so such a compound's gap is typically 0.6 to 1.1 eV too narrow, and can close."], "caution": "Some of these results are doubtful; see the notes after them.", "structure": {"cell": {"a": 3.955, "b": 13.538, "c": 10.691}, "sites": [["Ca", "4c", 0, 0.2161, 0.25], ["Cu", "4c", 0, 0.5243, 0.25], ["Sc", "4a", 0, 0, 0], ["Te", "4c", 0, 0.9018, 0.25], ["Se", "8f", 0, 0.3707, 0.5678]], "relaxed_in": "r²SCAN", "starting_structure": "a calculated one from the Open Quantum Materials Database"}, "values": {"electron_mass_mₑ": 0.87, "electron_masses_by_direction_mₑ": {"along a": 0.39, "along c": 1.8, "along b": 2.9}, "electron_density_of_states_mass_mₑ": 1.3, "effective_density_of_conduction_states_at_300_K_per_cm3": 3.7e+19, "conduction_bottom_at": "zone-boundary point k = (0, 1, 0)", "distance_to_the_next_conduction_band_eV": 0.07, "hole_mass_mₑ": 0.46, "hole_masses_by_direction_mₑ": {"along a": 0.19, "along c": 0.81, "along b": "over 50"}, "hole_density_of_states_mass_mₑ": 1.5, "effective_density_of_valence_states_at_300_K_per_cm3": 4.8e+19, "valence_top_at": "zone-boundary point k = (0, 1, 0)", "distance_to_the_next_valence_band_eV": 0.12}, "ground_state": {"method": "r²SCAN", "program": "dft", "energy_above_hull_meV_per_atom": 61, "magnetic_order": "none"}, "notes_on_the_results": {"notes": ["Holes, whose edge lies at the zone-boundary point k = (0, 1, 0): 0.19 mₑ along a, 0.81 along c and 140 along b, with a harmonic mean of 0.46. Their density-of-states mass, with all bands and valleys, is 1.54 mₑ. At the edge's own wavevector, the next band lies 0.29 eV lower. Among the states within 0.1 eV of the edge, that vertical distance falls to about 0.12 eV.", "With spin–orbit coupling the valence top is at Γ, so the holes' masses may differ from these."]}, "run_times": {"this_property": ["r²SCAN single point with band energies, 6 runs (12 atoms, 96 k-points): from 11 s (bands at 48 k-points) to 25 s (bands at 320 k-points) on 16 vCPUs (AMD EPYC), summing to 1.8 min.", "BoltzTraP2, band interpolation and Boltzmann transport (12 atoms, 4 bands, 678 irreducible k-points): 15 s on 4 vCPUs (AMD EPYC).", "Together these used 30 vCPU-minutes."]}}